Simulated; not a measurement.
{"formula": "Y2SiO5", "space_group": "C2/c", "property": "relaxed structure and formation energy", "method": {"name": "r²SCAN", "program": "dft", "known_error": "On oxides and halides in our tests, it missed measured formation enthalpies by 0.07 eV per atom and volumes by 1% on average. Its competing phases and elements may have used one too. Put on one zero, their energies agreed within 0.13 meV per atom in nine of ten, but about one magnetic run in fifty ended in another state."}, "notes": ["A learned potential took the relaxation's first steps, and DFT finished it. No distortion of lower symmetry was looked for, except any that an order of spins or orbitals brings, so the crystal may be unstable against one.", "The hull is built from a list of measured and predicted phases of these elements, in the same method. Most of those were relaxed by a learned potential and then loosely by DFT, which in a few left the potential's cell as it was.", "In our tests the cohesive energies of 22 transition metals missed by 0.4 eV per atom on average, and a compound carries its elements' errors in proportion.", "A label such as Y1 counts that element's sites, in the structure's order.", "The formation energy is relative to hcp Y (ferromagnetic in r²SCAN, unlike the real metal; the moments lower that metal by about 40 meV per Y atom), diamond Si and O₂ molecules.", "The gap in r²SCAN is typically 20 to 30% too narrow, by our tests."], "structure": {"cell": {"a": 14.431, "b": 6.739, "c": 10.426, "beta": 122.2}, "sites": [["Y", "8f", 0.0367, 0.2446, 0.4653], ["Y", "8f", 0.1416, 0.1234, 0.8352], ["Si", "8f", 0.1814, 0.4094, 0.3075], ["O", "8f", 0.0178, 0.0954, 0.8974], ["O", "8f", 0.0898, 0.4978, 0.1415], ["O", "8f", 0.1191, 0.2133, 0.3206], ["O", "8f", 0.2036, 0.1466, 0.6751], ["O", "8f", 0.2005, 0.4319, 0.9371]], "relaxed_in": "r²SCAN", "before_relaxation": {"source": "a measured one from the Crystallography Open Database", "space_group": "C2/c", "cell": {"a": 14.402, "b": 6.721, "c": 10.41, "beta": 122.2}, "sites": [["Y", "8f", 0.037, 0.243, 0.466], ["Y", "8f", 0.141, 0.122, 0.835], ["Si", "8f", 0.181, 0.407, 0.308], ["O", "8f", 0.015, 0.102, 0.897], ["O", "8f", 0.089, 0.498, 0.143], ["O", "8f", 0.118, 0.213, 0.318], ["O", "8f", 0.202, 0.157, 0.67], ["O", "8f", 0.203, 0.429, 0.94]]}}, "values": {"formation_energy_eV_per_atom": -3.656, "energy_above_hull_meV_per_atom": 0, "cohesive_energy_eV_per_atom": 7.04, "band_gap_eV": 5.46, "gap_is_direct": true, "least_direct_gap_eV": 5.46, "density_g_per_cm3": 4.43, "volume_Å3_per_atom": 13.41, "magnetic_order": "none", "dimensions_of_bonding": 3, "is_polar": false, "nearest_neighbours_Å": {"Si–O": 1.62, "Y–O": 2.21}, "neighbours": {"Y1": "7 O at 2.21 to 2.62 Å [1 more O at 3.34 Å]", "Y2": "6 O (1 at 2.21, 3 at 2.28 and 2 at 2.29 Å) [1 more O at 3.09 Å]", "Si": "4 O (1 at 1.62, 2 at 1.63 and 1 at 1.64 Å) [SiO₄ tetrahedron, angles 102 to 114°]", "O1": "4 Y (2 at 2.21, 1 at 2.29 and 1 at 2.37 Å)", "O2, O4 and O5": "1 Si at 1.62 to 1.63 Å and 2 Y at 2.28 to 2.34 Å", "O3": "1 Si at 1.64 Å and 3 Y (1 at 2.29, 1 at 2.38 and 1 at 2.62 Å)"}, "shortest_distances_of_other_pairs_Å": {"Y–Si": 3.11, "Y–Y": 3.41}, "lowest_mixture_of_other_formulas": [{"formula": "Y2Si2O7", "space_group": "C2/m", "share_of_atoms": 0.688, "formation_energy_eV_per_atom": -3.505, "structure_is_from": "the Materials Project"}, {"formula": "Y2O3", "space_group": "Ia-3", "share_of_atoms": 0.312, "formation_energy_eV_per_atom": -3.871, "structure_is_from": "the Materials Project"}], "energy_above_that_mixture_meV_per_atom": -36}, "measured": ["Measured at an unlisted temperature: a = 14.402 Å, b = 6.721 Å, c = 10.410 Å and β = 122.20° (Kristallografiya 15, 926, 1970; COD 1542007). The relaxed volume is 0.6% larger. In the measured cell, the relaxed fractional coordinates put every atom within 0.09 Å of its measured place.", "The measured static permittivity is 10.39, along b, at 296 K, by microwave resonance, on a single crystal (Carvalho et al., arXiv:1503.04089, 2015). In this crystal's measurements, a, b and c should be those of about 14.40, 6.72 and 10.41 Å. They haven't been renamed to suit the calculated cell, which may name its axes otherwise, as may the papers.", "Measured: density 4.54 g/cm³.", "Measured: density 4.44 g/cm³ (single crystal, X-ray density, X-ray diffraction).", "Measured: density 4.44 g/cm³ (monoclinic C2/c, single crystal).", "Measured: formation enthalpy -2868 kJ/mol (high-temperature drop solution calorimetry).", "Measured: formation enthalpy -3.716 eV/atom (high-temperature drop solution calorimetry).", "Measured: optical gap 6.69 eV (8 K).", "Measured: volume 13.32 Å³/atom (diffraction).", "Measured: volume 13.83 Å³/atom (diffraction)."], "notes_on_the_results": {"notes": ["Through its 7 O, Y1 shares edges with 6 Y and 1 Si, and corners with 1 Y and 3 Si. Through its 6 O, Y2 shares edges with 5 Y, and corners with 1 Y (Y–O–Y 141°) and 4 Si. Through its 4 O, Si shares an edge with 1 Y, and corners with 7 Y.", "Another structure of this formula, one from the Materials Project in space group P2_1/c, lies 12 meV per atom above the crystal.", "The relaxed crystal is itself among the listed phases, one from the Materials Project, and the Materials Project or the COD lists a sample in its space group.", "No moments survive from a start with parallel spins.", "The band gap is direct, at Γ."]}, "run_times": {"relaxation_and_ground_state": ["The learned potential PET-MAD, first guess at the structure, which DFT may not use (32 atoms): 14 s on 4 vCPUs (Intel Xeon).", "r²SCAN single point, 2 runs (32 atoms): 34 s (30 k-points, spin-polarised) and 37 s (108 k-points) on 4 vCPUs (Intel Xeon 6975P-C).", "r²SCAN relaxation (32 atoms, 30 k-points, 5 steps): 15 s on 4 vCPUs (AMD EPYC 9R45).", "r²SCAN single point with band energies (32 atoms, 30 k-points, bands at 65 k-points): 16 s on 16 vCPUs (Intel Xeon).", "r²SCAN single point with band energies (32 atoms, 30 k-points, bands at 21 k-points): 17 s on 4 vCPUs (Intel Xeon 6975P-C).", "Together these used 12 vCPU-minutes."]}}